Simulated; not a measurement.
{"material": "amorphous Si₆₀Mg₄₀ oxynitride with 51% N", "nominal_atomic_percent": {"Mg": 17.58, "N": 28.58, "O": 27.46, "Si": 26.37}, "how_its_cells_were_made": "The learned potential PET-MAD-S 1.6 cooled 6 melts of about 99 atoms (starting temperature 3700 to 4200 K) at 81 to 91 K/ps, with its pressure corrected to DFT's, to 45% of their starting temperature, and then to 300 K in a few ps. VASP, in r²SCAN+rVV10 without spin, then relaxed each glass's atoms and volume at 0 K. Springs kept the hot anions from pairing. So fast a quench leaves more disorder than a real glass has, and the composition may really crystallise or unmix.", "cell": "Number 6 of 6. One cell's values scatter about the glass's.", "atoms_in_the_cell": {"Mg": 17, "N": 28, "O": 27, "Si": 26}, "structure": {"method": "A learned potential's quench, last relaxed in r²SCAN+rVV10 by our DFT code.", "cubic_cell_side_angstrom": 10.343, "positions_angstrom": {"Mg": [[0.46, 8.71, 3.73], [5.13, 6.22, 4.5], [3.54, 5.69, 7.3], [8.28, 0.76, 3.68], [3.81, 1.81, 0.68], [5.75, 2.83, 8.36], [8.26, 7.74, 8.8], [8.75, 9.0, 6.21], [9.15, 5.22, 10.3], [2.87, 3.53, 5.13], [5.77, 8.9, 5.88], [3.74, 8.57, 9.29], [1.05, 7.71, 7.61], [5.67, 5.45, 9.76], [8.89, 2.41, 8.11], [1.17, 2.03, 2.92], [9.7, 3.44, 4.8]], "N": [[0.81, 7.25, 2.28], [8.39, 6.69, 6.87], [3.41, 9.6, 5.33], [6.72, 4.29, 7.11], [4.85, 4.15, 4.7], [1.95, 5.06, 4.09], [3.05, 5.82, 1.41], [7.89, 9.57, 2.44], [0.37, 9.52, 0.57], [7.96, 9.8, 9.82], [1.4, 7.6, 5.32], [9.83, 5.36, 4.9], [6.99, 1.32, 7.76], [7.73, 1.73, 1.27], [6.65, 2.41, 4.86], [9.97, 3.45, 0.56], [3.99, 6.3, 9.16], [1.86, 0.02, 2.99], [3.28, 9.93, 0.57], [1.34, 2.93, 8.54], [1.69, 1.72, 0.91], [1.41, 5.6, 7.03], [5.14, 2.61, 2.17], [7.19, 5.39, 4.54], [3.46, 7.25, 3.46], [9.07, 1.91, 6.11], [9.38, 4.41, 8.27], [7.68, 4.14, 1.94]], "O": [[4.0, 2.54, 9.27], [9.87, 10.23, 4.66], [5.83, 0.1, 0.82], [3.47, 3.72, 7.03], [8.71, 7.84, 4.5], [9.98, 1.21, 9.34], [1.84, 7.57, 10.03], [5.02, 7.96, 1.22], [1.34, 5.19, 9.65], [7.26, 10.28, 5.34], [7.2, 8.91, 7.44], [7.83, 6.85, 2.33], [6.19, 7.97, 4.15], [9.54, 2.37, 3.11], [3.28, 1.2, 7.25], [9.88, 9.0, 8.2], [6.2, 3.58, 10.13], [4.6, 9.98, 3.01], [5.56, 5.72, 2.38], [4.2, 7.12, 6.0], [1.05, 0.24, 6.63], [9.6, 7.13, 10.26], [7.45, 5.95, 9.22], [3.73, 1.76, 4.25], [5.21, 9.69, 8.69], [1.07, 2.28, 4.94], [2.59, 8.91, 7.78]], "Si": [[6.73, 10.09, 8.47], [4.64, 9.56, 1.44], [7.4, 1.39, 6.08], [7.44, 0.04, 1.05], [1.03, 5.87, 5.33], [7.15, 5.47, 2.8], [3.06, 7.87, 5.05], [2.61, 10.16, 6.79], [0.74, 4.57, 8.22], [2.95, 2.59, 8.06], [8.91, 2.92, 1.7], [0.14, 1.08, 5.6], [6.39, 4.08, 5.46], [9.7, 9.94, 9.56], [2.05, 6.21, 2.83], [7.99, 5.29, 7.75], [3.32, 0.17, 3.85], [0.67, 2.39, 10.09], [2.63, 6.09, 10.11], [7.55, 8.18, 3.28], [5.12, 2.67, 3.85], [1.78, 0.02, 1.23], [6.49, 2.98, 1.26], [8.54, 6.3, 5.26], [4.32, 6.76, 2.06], [0.51, 7.78, 0.72]]}}, "density": {"method": "The volume that VASP's r²SCAN+rVV10 gave after the learned potential's quench.", "known_error": "It was 4% from the measured density (root mean square) in 45 oxide glasses and dense films.", "g_per_cm3": 2.95}, "thermal_conductivity": {"method": "Calculated by the harmonic theory of Allen and Feldman, in r²SCAN+rVV10 without spin, by our plane-wave PAW DFT code. That relaxed the cell's atoms again at its volume, to 0.003 eV/Å, and found its force constants by perturbation theory, at 500 eV and Γ. They were interpolated to 4×4×4 wavevectors, with the long-ranged forces of the Born charges. A mode's diffusivity sums its couplings to the others by the heat flux, and we gave that sum's delta function a Gaussian's standard deviation of 1.6 meV, which is four spacings of the lower half of the modes. The modes have Bose–Einstein statistics, and the structure is frozen at every temperature. Anharmonicity, the long free paths of sound waves, any electrons' heat and a film's interfaces are left out.", "known_error": "It usually reads low, and it failed its check on films. For about 55 bulk oxide glasses at room temperature, it gave a median 0.8 of the measured value, and 0.65 to 1.1 for eight in ten. About a quarter of those were measured as diffusivities, which we multiplied by our own heat capacities. For 19 oxide and nitride films the median was 0.8 too, but that range was 0.5 to 1.6, and it predicted the changes between one laboratory's films no better than assuming none. In–Zn and In–Ga–Zn oxides read 0.45 to 0.75, and no oxide of Hf or Zr could be checked. Other temperatures are nearly unchecked, and the cold values can be much lower still, as Si₃N₄'s was at 100 K.", "at_300_k_w_per_m_k": 1.23, "along_x_y_and_z_at_300_k_w_per_m_k": [1.15, 1.28, 1.25], "by_temperature_w_per_m_k": {"100 K": 0.512, "150 K": 0.783, "200 K": 0.98, "250 K": 1.12, "300 K": 1.23, "400 K": 1.36, "500 K": 1.44, "600 K": 1.49}}, "dielectric_response": {"method": "Perturbation theory in r²SCAN+rVV10 by our DFT code, on a shifted 2×2×2 mesh, with the ions' part from the harmonic modes at Γ. One soft mode can dominate that part in a cell.", "known_error": "These weren't themselves checked against measurements. In 356 oxide cells both constants were a median 2% above those of a method in VASP, whose static constant erred by about 25% against measured oxides. That one was 1.6 to 1.8 times too high for five of nine films with much La or Zr, and only 0.4 to 0.6 of the four highest measured constants, those of Nb₂O₅, SrTa₂O₆, LaLuO₃ and a bismuth borate.", "electronic_dielectric_constant": 3.33, "static_dielectric_constant": 9.22, "mean_born_charges_e": {"Mg": 2.1, "N": -2.27, "O": -1.93, "Si": 3.08}}, "run_times": ["r²SCAN+rVV10 relaxation, perturbation theory with a field and Allen–Feldman sums in our DFT code (98 atoms): 405 s on 16 vCPUs (AMD EPYC)."]}